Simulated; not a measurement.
{"formula": "PbTiO3", "space_group": "Pm-3m", "property": "relaxed structure and formation energy", "method": {"name": "r²SCAN", "program": "our DFT code", "known_error": "On oxides and halides in our tests, it missed measured formation enthalpies by 0.07 eV per atom and volumes by 1% on average. Its competing phases and elements may have used one too. Put on one zero, their energies agreed within 0.13 meV per atom in nine of ten, but about one magnetic run in fifty ended in another state."}, "notes": ["A learned potential took the relaxation's first steps, and DFT finished it. No distortion of lower symmetry was looked for, except any that an order of spins or orbitals brings, so the crystal may be unstable against one.", "The values with spin–orbit coupling rest on a further run, with no atom moved. All the others leave it out. In our tests on four compounds of Pb, formation energies lay 0.12 eV per atom below measured enthalpies on average without the coupling, and 0.03 below with it.", "The hull is built from a list of measured and predicted phases of these elements, in the same method. Most of those were relaxed by a learned potential and then loosely by DFT, which in a few left the potential's cell as it was.", "In our tests the cohesive energies of 22 transition metals missed by 0.4 eV per atom on average, and a compound carries its elements' errors in proportion.", "Without spin–orbit coupling, which lowers free atoms of Tl, Pb, Bi and Po, the cohesive energy is too high.", "The formation energy is relative to fcc Pb, ω-Ti (lower in r²SCAN than its usual form) and O₂ molecules.", "A real form can lie above another if it is made at high pressure or temperature. DFT can also misrank two forms, as r²SCAN puts rutile above anatase, and hcp Co above bcc.", "The relaxed crystal is itself among the listed phases, one from the Materials Project.", "The gap in r²SCAN is typically 20 to 30% too narrow, by our tests."], "values": {"formation_energy_eV_per_atom": -2.514, "energy_above_hull_meV_per_atom": 30, "cohesive_energy_eV_per_atom": 5.72, "band_gap_eV": 1.92, "gap_is_direct": true, "least_direct_gap_eV": 1.92, "density_g_per_cm3": 8.26, "volume_Å3_per_atom": 12.19, "magnetic_order": "none", "formation_energy_with_spin_orbit_eV_per_atom": -2.444, "band_gap_with_spin_orbit_eV": 1.88, "least_direct_gap_with_spin_orbit_eV": 1.9, "dimensions_of_bonding": 3, "is_polar": false, "nearest_neighbours_Å": {"Ti–O": 1.97, "Pb–O": 2.78}, "neighbours": {"Pb": "12 O at 2.78 Å [PbO₁₂ cuboctahedron]", "Ti": "6 O at 1.97 Å [TiO₆ octahedron]", "O": "2 Ti at 1.97 Å (180° apart) and 4 Pb at 2.78 Å"}, "shortest_distances_of_other_pairs_Å": {"Pb–Ti": 3.41, "Pb–Pb": 3.94, "Ti–Ti": 3.94}, "lowest_mixture_of_other_formulas": [{"formula": "PbTi3O7", "space_group": "P2_1/m", "share_of_atoms": 0.733, "formation_energy_eV_per_atom": -2.979, "structure_is_from": "the Materials Project"}, {"formula": "PbO", "space_group": "P4/nmm", "share_of_atoms": 0.267, "formation_energy_eV_per_atom": -1.248, "structure_is_from": "the Materials Project"}], "energy_above_that_mixture_meV_per_atom": 3}, "measured": ["Measured at 823 K: a = 3.967 Å (Yoshiasa et al., Acta Crystallographica B, 2016; COD 2107532). That crystal was hot, and may have another form when cold. The relaxed one has no thermal expansion. The relaxed volume is 2.4% smaller.", "The measured melting point is 1558 K (quoted by Hrovat et al., Journal of Materials Research, 2006).", "Measured on PbTiO3 (tetragonal, P4mm): density 7.999 g/cm³ (single crystal).", "Measured on PbTiO3 (P4mm): density 7.96 g/cm³.", "Measured on PbTiO3 (perovskite, P4mm): density 8.014 g/cm³ (from unit-cell volume).", "Measured on PbTiO3 (distorted CaTiO3 type, P4mm): formation enthalpy -286.5 kcal/mol (298 K).", "Measured on PbTiO3 (distorted CaTiO3 type, P4mm): formation enthalpy -286.5 kcal/mol, or -2.485 eV/atom (298 K).", "Measured on PbTiO3 (macedonite, P4mm): formation enthalpy -1198.7 kJ/mol (298.15 K).", "Measured on TiPbO3 (P4mm): volume 12.68 Å³/atom (298 K, diffraction).", "Measured on TiPbO3 (P4mm): volume 12.63 Å³/atom (diffraction)."], "structure": {"cell": {"a": 3.935}, "sites": [["Pb", "1a", 0, 0, 0], ["Ti", "1b", 0.5, 0.5, 0.5], ["O", "3c", 0, 0.5, 0.5]], "relaxed_in": "r²SCAN", "before_relaxation": {"source": "a measured one from the Crystallography Open Database", "space_group": "Pm-3m", "cell": {"a": 3.967}, "sites": [["Pb", "1a", 0, 0, 0], ["Ti", "1b", 0.5, 0.5, 0.5], ["O", "3c", 0, 0.5, 0.5]]}}, "repeats": [{"of": "relaxation and ground state", "report": ["VASP relaxed PbTiO₃ again in r²SCAN, from our DFT code's structure but with its own starting spins, with VASP's own PAW files and energies of the elements. Our DFT code's values are in brackets.", "It has space group Pm-3m, with a = 3.935 Å (3.935 Å). The forces and stress were already within the tolerances, so nothing moved.", "Formation energy: −2.525 eV per atom (−2.514).", "Volume: 12.19 Å³ per atom (12.19).", "Gap: 1.92 eV (1.92)."], "run_times": {"this_calculation": ["The learned potential PET-OMat, finite-difference Hessian to precondition DFT's relaxation (5 atoms): 10 s on 4 vCPUs (Intel Xeon)."]}}], "notes_on_the_results": {"notes": ["The crystal lies 30 meV per atom above another structure of this formula, a measured one (COD 2107521) in space group P4mm. That structure has a formation energy of −2.544 eV per atom and 13.2 Å³ per atom, and is listed with 5 atoms in its primitive cell. On its own mesh of k-points, that structure's gap is 2.3 eV in r²SCAN.", "No moments survive from a start with parallel spins.", "The band gap is direct, at X. The conduction bands are as low at Γ, to within 0.01 eV."]}, "run_times": {"relaxation_and_ground_state": ["The learned potential PET-MAD, first guess at the structure, which DFT may not use (5 atoms): 21 s on 4 vCPUs (Intel Xeon).", "Our DFT code, r²SCAN single point, 3 runs (5 atoms): from 3 s (686 k-points) to 5 s (128 k-points, spin-polarised) on 4 vCPUs (AMD EPYC), summing to 12 s.", "Our DFT code, r²SCAN relaxation (5 atoms, 128 k-points, 4 steps): 3 s on 4 vCPUs (AMD EPYC).", "Our DFT code, r²SCAN single point with band energies, 2 runs (5 atoms, 128 k-points): 3 s (bands at 6 k-points) and 5 s (bands at 45 k-points) on 4 vCPUs (AMD EPYC).", "Our DFT code, r²SCAN+SOC single point with band energies (5 atoms, 5×5×5 k-mesh, bands at 8 k-points): 6 s on 4 vCPUs (AMD EPYC).", "Together these used 3.3 vCPU-minutes."]}}